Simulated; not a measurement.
{"formula": "MnWO4", "space_group": "P2/c", "property": "how the gap and the moments change with volume and pressure", "method": {"name": "a calculation under pressure, starting from the crystal as relaxed in rev-vdW-DF2", "program": "VASP 6.6.1", "run_in": "rev-vdW-DF2", "as_run": ["VASP calculated the response to pressure, in rev-vdW-DF2."], "in_general": "The crystal is held at 2% less and more volume, or 1% if its gap is narrow, with its shape and atoms relaxed, in the ground state's own method and magnetic order. The gap is that method's own, and not a hybrid's. No slope counts where the two sides differ widely, as when another band edge or spin state takes over. Our DFT code or VASP gives each cell's forces, stress, moments and levels. Our DFT code relaxes the atoms, and our own scripts do so for VASP, whose stress they correct for its cutoff. They also choose the cells and take differences."}, "structure": {"cell": {"a": 4.736, "b": 5.738, "c": 4.995, "beta": 91.03}, "sites": [["Mn", "2e", 0, 0.1762, 0.25], ["W", "2f", 0.5, 0.6781, 0.25], ["O", "4g", 0.2426, 0.124, 0.5994], ["O", "4g", 0.2833, 0.3937, 0.0624]], "relaxed_in": "rev-vdW-DF2", "starting_structure": "a measured one from the Crystallography Open Database"}, "values": {"gap's_slope_with_the_logarithm_of_the_volume_in_eV": 4.33, "gap's_slope_with_pressure_in_meV_per_GPa": -33.3, "least_direct_gap's_slope_with_the_logarithm_of_the_volume_in_eV": 4.75, "growth_of_the_moments_for_1%_more_volume_in_%": 0.35, "bulk_modulus_under_hydrostatic_pressure_in_GPa": 130}, "notes_on_the_results": {"notes": ["VASP calculated the response to pressure, in rev-vdW-DF2.", "Under pressure: with 2% less and more volume (steps of 0.02 in ln V), and the shape and atoms relaxed, in the same magnetic order, the pressure changes by +2.73 and −2.46 GPa, which is a bulk modulus of 130 GPa. Each 1% of volume changes a by 0.39%, b by 0.43% and c by 0.19%.", "The rev-vdW-DF2 gap changes by −83 meV when squeezed and by +90 meV when stretched, so dE/d ln V is 4.33 eV and dE/dP is −33.3 meV per GPa.", "The least direct gap changes by −102 meV when squeezed and by +88 meV when stretched, so its dE/d ln V is 4.75 eV and its dE/dP is −36.5 meV per GPa.", "The integral of the spin density's size, which is 0.78 μB per atom, changes by −0.73% when squeezed and by +0.66% when stretched, so d ln m/d ln V is 0.35."]}, "run_times": {"this_calculation": ["The learned potential PET-OMat, finite-difference Hessian to precondition DFT's relaxation, 7 runs (24 atoms): 10 to 16 s each on 4 vCPUs (AMD EPYC), summing to 93 s.", "VASP, rev-vdW-DF2 relaxation in a fixed cell, 7 runs (24 atoms, 144 k-points, spin-polarised): from 14 min (2 steps) to 27 min (4 steps) on 32 vCPUs, summing to 2.4 h.", "VASP, rev-vdW-DF2 single point with band energies, 3 runs (24 atoms, 144 k-points, bands at 45 k-points, spin-polarised): 15 to 49 min each on 32 vCPUs (Intel Xeon), summing to 1.9 h.", "Together these used 137 vCPU-hours."]}}